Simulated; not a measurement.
{"formula": "KC6HO4Cl2·2H2O", "space_group": "P2_1/c", "property": "band gap under pressure", "method": {"name": "r²SCAN+rVV10, from cells of slightly less and more volume with the shape and atoms relaxed, at 0 K", "program": "dft", "known_error": "In our tests of r²SCAN on nine mostly stiff crystals without moments, the gap's dE/d ln V was on average 1.0 eV from the measured one and its dE/dP 7 meV per GPa, though a soft crystal's error per GPa can be many times that."}, "notes": ["Its molecules, chains or layers are only weakly bound to one another, so the modulus, and any slope per GPa, is rough.", "The remaining notes are on the crystal's structure and ground state.", "The gap in r²SCAN+rVV10 is typically 20 to 30% too narrow, by our tests."], "caution": "Some of these results are doubtful; see the notes after them.", "values": {"gap_slope_with_pressure_meV_per_GPa": -14.0, "gap_slope_with_log_volume_eV": 0.29, "least_direct_gap_slope_with_log_volume_eV": 0.25, "hydrostatic_bulk_modulus_GPa": 20.7}, "structure": {"cell": {"a": 9.828, "b": 15.208, "c": 6.166, "beta": 98.15}, "sites": [["K", "4e", 0.1845, 0.0579, 0.1559], ["H", "4e", 0.2103, 0.2114, 0.8088], ["H", "4e", 0.3341, 0.1108, 0.6603], ["H", "4e", 0.3629, 0.2109, 0.9253], ["H", "4e", 0.3755, 0.0228, 0.5508], ["H", "4e", 0.4985, 0.6555, 0.9578], ["C", "4e", 0.0503, 0.7347, 0.3473], ["C", "4e", 0.1059, 0.6798, 0.8677], ["C", "4e", 0.1517, 0.6573, 0.3782], ["C", "4e", 0.2481, 0.6614, 0.8993], ["C", "4e", 0.2968, 0.6769, 0.4084], ["C", "4e", 0.3441, 0.7385, 0.9218], ["O", "4e", 0.0741, 0.217, 0.191], ["O", "4e", 0.1058, 0.5822, 0.3771], ["O", "4e", 0.2872, 0.173, 0.8674], ["O", "4e", 0.3011, 0.5869, 0.9078], ["O", "4e", 0.3722, 0.0861, 0.5331], ["O", "4e", 0.4757, 0.7206, 0.9547], ["Cl", "4e", 0.0049, 0.0917, 0.6523], ["Cl", "4e", 0.4106, 0.5901, 0.4325]], "relaxed_in": "r²SCAN+rVV10", "starting_structure": "a measured one from the Crystallography Open Database"}, "ground_state": {"method": "r²SCAN+rVV10", "program": "dft", "energy_above_hull_meV_per_atom": 228, "band_gap_eV": 1.55, "magnetic_order": "none"}, "notes_on_the_results": {"notes": ["With 2% less and more volume (steps of 0.02 in ln V), and the shape and atoms relaxed, the pressure changes by +0.44 and −0.38 GPa, which is a bulk modulus of 20.7 GPa. Each 1% of volume changes a by 0.32%, b by 0.14% and c by 0.60%, and the angles too.", "The r²SCAN+rVV10 gap changes by −6 meV when squeezed and by +6 meV when stretched, so dE/d ln V is 0.29 eV and dE/dP is −14.0 meV per GPa.", "The least direct gap changes by −5 meV when squeezed and by +5 meV when stretched, so its dE/d ln V is 0.25 eV and its dE/dP is −12.2 meV per GPa.", "A slope of under 1 eV in the volume is within the method's error, so even its sign is unsure.", "The remaining notes are on the crystal's structure and ground state.", "Its volume ends 7% smaller than in the measured structure from which it began. The calculation leaves out thermal and zero-point expansion."]}, "run_times": {"this_property": ["r²SCAN+rVV10 relaxation in a fixed cell, 9 runs (80 atoms, 48 k-points): from 21 s (1 step) to 3.0 min (9 steps) on 16 vCPUs, summing to 15 min.", "r²SCAN+rVV10 single point with band energies, 3 runs (80 atoms, 12 k-points): from 13 s (bands at 23 k-points) to 55 s (bands at 33 k-points) on 16 vCPUs, summing to 1.9 min.", "Together these used 4.5 vCPU-hours."]}}